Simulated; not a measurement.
{"formula": "BaLa3Te4", "space_group": "Cmmm", "property": "Bader charges", "method": {"name": "r²SCAN+rVV10, with Bader's analysis of the density", "program": "our DFT code", "known_error": "In our tests on over 100 crystals, our DFT code's and VASP's mean charges of an element differed by 0.01 e in the median, and by about 0.3 e at most, in perchlorates, where our DFT code's match a calculation with all the electrons."}, "notes": ["A Bader charge is not an oxidation state: in a salt it's usually smaller, and in an alloy it also counts how the atoms share the space.", "Our own script averages the atoms' charges, and gives any maximum of the density on a bond between two like atoms of a non-metal or metalloid to those atoms.", "Electrons between the atoms, as in an electride, count as an atom's unless the density has a maximum there.", "The values leave out spin–orbit coupling."], "values": {"mean_charges_e": {"Ba": 1.26, "La": 1.54, "Te": -1.47}, "mean_basin_volumes_Å3": {"Ba": 27.6, "La": 25.4, "Te": 45.2}}, "structure": {"cell": {"a": 9.364, "b": 13.155, "c": 4.62}, "sites": [["Ba", "2a", 0, 0, 0], ["La", "2b", 0.5, 0, 0], ["La", "4f", 0.25, 0.25, 0.5], ["Te", "4h", 0.2614, 0, 0.5], ["Te", "4i", 0, 0.2553, 0]], "relaxed_in": "r²SCAN+rVV10", "starting_structure": "a calculated one from the Alexandria database"}, "ground_state": {"method": "r²SCAN+rVV10", "program": "our DFT code", "energy_above_hull_meV_per_atom": 33, "magnetic_order": "none"}, "run_times": {"this_property": ["Our DFT code, r²SCAN+rVV10 single point with Bader charges (8 atoms, 324 k-points): 13 s on 16 vCPUs (AMD EPYC)."]}}